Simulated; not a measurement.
{"formula": "Pt2ZrIn", "space_group": "Fm-3m", "property": "electron–phonon coupling and superconductivity", "method": {"name": "An attempt at harmonic phonons and their coupling to the electrons by linear response in PBEsol, with spin–orbit coupling", "program": "dft", "known_error": "In our tests on 11 heavy superconductors it gave 0.4 to 3.4 times the measured transition temperatures, and typically 0.8 times."}, "notes": ["The second relaxation has no spin–orbit coupling.", "It's in PBEsol since we don't run r²SCAN's linear response with spin–orbit coupling."], "values": {"electron_phonon_coupling_lambda": null, "superconducting_temperature_K": null}, "structure": {"cell": {"a": 6.614}, "sites": [["Pt", "8c", 0.25, 0.25, 0.25], ["Zr", "4a", 0, 0, 0], ["In", "4b", 0.5, 0.5, 0.5]], "relaxed_in": "r²SCAN", "starting_structure": "a calculated one from the Materials Project"}, "ground_state": {"method": "r²SCAN", "program": "dft", "energy_above_hull_meV_per_atom": 58, "magnetic_order": "none"}, "notes_on_the_results": {"notes": ["No value is given. In PBEsol it has an imaginary harmonic phonon, of 6.2i meV at q = (0.67, 0.67, 0) in the reciprocal axes of the cell that is given. The crystal may distort, or be held by its atoms' own motion, or the functional may be wrong. In that phonon, Pt has 68% of the atoms' mean square displacement, In 17% and Zr 15%. Of the mean square motion between Pt and its nearest neighbours (In and Zr), 3% is along the bonds and the rest across them. For the linear response, the crystal was first relaxed again in PBEsol, where its volume is 1.9% smaller."]}, "run_times": {"this_property": ["PBEsol single point (4 atoms, 5×5×5 k-mesh): 3 s on 4 vCPUs (Intel Xeon).", "PBEsol relaxation, 2 runs (4 atoms, 4 steps): 5 s (8×8×8 k-mesh) and 22 s (14×14×14 k-mesh) on 4 vCPUs.", "PBEsol+SOC DFPT electron–phonon coupling with its ground state, Boltzmann resistivity and Eliashberg equations, stopped early after an imaginary phonon (4 atoms, 9×9×9 k-mesh, 3×3×3 q-mesh): 2.6 min on 60 vCPUs (Intel Xeon).", "Together these used 2.6 vCPU-hours."]}}